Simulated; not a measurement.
{"material": "amorphous SiO₂/largely crystalline HfO₂ with an oxide layer of 50% Po and 50% Ti", "family": "dipole layers between amorphous silica and largely crystalline hafnia", "design": {"dopant": "Po", "codopant": "Ti", "share": 50}, "added_cations_1e14_per_cm2": {"Po": 3.63, "Ti": 3.63}, "method": "Learned potentials made this structure. NEP89 quenched the two films, and PET-MAD relaxed them, and then, with every mass set to 25 u, melted the middle of the stack at 5000 K, held it at 3200 K for 4.5 ps, cooled it to 1400 K in 9 ps and then to 100 K, and relaxed it. r²SCAN at 500 eV (PAW, Γ point, dipole correction) then relaxed it for up to 12 steps, towards 0.12 eV/Å. Atoms tagged 0 stayed where the potentials put them, and those tagged 2 moved as one body. The undoped stacks' and crystalline oxides' values were calculated beforehand in the DFT code, with the same PAW files. A threshold shift is the vacuum step of a blank, which is the same stack with a layer of HfO₂, less this stack's.", "check_against_measurements": "This method missed its check: for six elements, differences between mean shifts were 0.32 V off, where 0.25 was allowed and predicting no change gives 0.44. That supports a large change's direction, and not its size. The other quantities are unchecked. No measured shift was compared for Po. Measured with Ti alone, in other stacks: about +0.25 V for 1 nm of its oxide (Maeng et al., Applied Physics Letters 96, 082905, 2010).", "limits": "There is no silicon channel, gate metal or fixed charge, and the layer was put at the interface by hand. The potentials have no explicit long-range electrostatics. PET-MAD's energies favour large dipoles more than r²SCAN's do, so it probably exaggerates differences between layers. The slab's free faces can set its gap. The melt's height is fixed by an assumed volume for each oxide, which the added thickness mostly repeats.", "note": "This is one small glass. Its step scatters from glass to glass by 0.6 to 1.2 V, depending on the layer, so only the mean of many is a prediction. A state's shares are as the DFT code divides it among the atoms, and another division would give other shares.", "zero_of_the_shifts": "The blank only adds HfO₂ to HfO₂, which should shift nothing, yet its vacuum step lies 0.26 ± 0.05 V from that of the stack with no layer, for an unknown cause. So the zero of these shifts is unsure by about that much, and those from the blank were mostly more negative than the measured ones.", "threshold_shift_of_all_cells_V": {"mean": -0.823, "standard_error": 0.069, "cells": 125, "mean_from_the_stack_with_no_layer": -0.55}, "r2SCAN": {"vacuum_step_hafnia_less_silica_eV": -1.718, "slab_gap_eV": 3.317, "highest_filled_state_shares": {"O": 0.95, "Si": 0.0, "Hf": 0.03, "Po": 0.01, "Ti": 0.01}, "lowest_empty_state_shares": {"O": 0.19, "Si": 0.0, "Hf": 0.03, "Po": 0.04, "Ti": 0.75}, "threshold_shift_V": -0.073, "largest_force_left_eV_per_angstrom": 0.058, "dopants": {"Po": {"effective_coordination_number": 4.21, "oxygen_bond_angstrom": 2.127, "share_of_its_oxygens_on_Si": 0.17, "share_of_its_oxygens_on_Hf": 0.67}, "Ti": {"effective_coordination_number": 4.82, "oxygen_bond_angstrom": 1.912, "share_of_its_oxygens_on_Si": 0.22, "share_of_its_oxygens_on_Hf": 0.56}}, "Si_O_Si_bridges": 45, "oxygens_on_one_Si": 7, "O_O_bonds": 0}, "structure_from_the_learned_potentials": {"cell_angstrom": [10.5, 10.5, 29.0], "elements": "O O Si O Si O Si O O O O Si O Si O O Si O O O O O O Si O O O O Si O O O Si Si Si O O Si O O Si O Si O O Si Si O O Si O Si Si O Si Si O O O O O O O O O O O Si O O Si Si Hf O O Hf O Hf Hf O O O O O O Hf O Hf O O O O O Hf Hf O Hf Hf O O Hf Hf O O Hf Hf Hf O O Hf O Hf O O O O O O Hf Hf O O O Hf O Hf O O O O O O O O O O O O Hf O O O Hf Hf Po O O O O O O O O Po O Po O O O O Ti O Ti Ti O Ti Po O", "tags": "111000110001001010101111110011110111101001001100010100001011100110110101222222112212222211212222122111211211212111222212121211211121111121121121111111111111111111111111", "positions_angstrom": [[7.492, 2.568, 10.296], [9.977, 3.707, 17.832], [0.504, 6.406, 10.881], [10.055, 2.446, 8.91], [4.059, 4.326, 5.96], [10.076, 6.903, 7.751], [3.16, 5.308, 11.616], [8.727, 1.35, 12.319], [9.13, 8.247, 5.873], [6.52, 6.773, 7.714], [8.006, 0.011, 5.805], [4.622, 9.344, 10.617], [5.602, 4.932, 5.894], [1.937, 6.441, 5.652], [1.122, 7.35, 9.702], [5.473, 0.71, 6.542], [6.251, 5.235, 12.198], [7.048, 4.171, 7.946], [7.22, 6.606, 12.127], [9.766, 10.467, 7.658], [9.058, 0.234, 10.039], [5.355, 8.254, 9.639], [4.532, 0.327, 9.895], [4.075, 1.662, 9.147], [5.364, 2.595, 8.851], [9.808, 7.13, 11.666], [3.003, 5.303, 5.114], [2.064, 6.485, 7.277], [9.308, 10.472, 11.609], [4.604, 5.745, 12.18], [1.322, 4.101, 8.664], [4.601, 6.496, 20.256], [3.913, 1.186, 6.386], [8.283, 7.634, 11.433], [6.535, 3.584, 9.405], [5.645, 9.457, 11.879], [1.801, 6.226, 11.881], [9.46, 9.825, 6.168], [6.179, 4.738, 10.509], [7.665, 1.368, 7.999], [1.809, 9.397, 5.909], [7.971, 7.706, 9.824], [6.841, 5.403, 6.891], [6.835, 9.361, 7.918], [8.383, 9.166, 12.019], [0.294, 3.57, 9.799], [6.793, 7.977, 8.773], [0.389, 10.054, 5.384], [3.007, 0.001, 5.676], [5.526, 0.039, 13.079], [3.948, 2.685, 5.667], [2.899, 4.18, 8.894], [1.074, 7.456, 8.112], [0.328, 6.162, 5.347], [9.141, 1.09, 8.674], [9.542, 6.713, 6.225], [4.513, 8.978, 19.612], [3.537, 4.511, 7.44], [1.974, 1.556, 13.102], [0.695, 2.812, 11.176], [10.274, 5.025, 10.36], [3.166, 1.264, 7.832], [1.465, 8.93, 7.472], [3.283, 5.295, 9.992], [6.051, 5.207, 14.013], [2.218, 7.992, 5.147], [0.374, 10.205, 11.92], [7.446, 2.265, 11.896], [8.254, 5.712, 6.111], [3.132, 2.796, 9.795], [6.946, 0.243, 7.048], [1.373, 2.997, 12.642], [9.847, 8.841, 23.449], [2.844, 2.344, 21.88], [8.093, 4.748, 23.876], [8.096, 0.934, 22.361], [9.842, 2.346, 21.877], [4.595, 0.934, 22.364], [7.967, 4.863, 17.505], [8.114, 1.255, 20.299], [2.844, 7.592, 21.864], [1.096, 9.986, 23.881], [1.042, 8.877, 19.848], [8.099, 9.99, 23.882], [9.846, 5.064, 22.061], [6.346, 8.843, 23.453], [6.344, 10.319, 22.072], [1.097, 6.18, 22.344], [3.953, 0.274, 13.352], [10.076, 6.418, 18.084], [4.592, 9.989, 23.886], [2.826, 1.019, 18.341], [9.851, 7.592, 21.861], [2.846, 3.597, 23.462], [6.345, 3.6, 23.457], [8.093, 2.304, 23.833], [2.908, 2.482, 19.734], [9.844, 3.598, 23.459], [9.847, 10.318, 22.065], [7.277, 3.763, 12.557], [1.135, 10.386, 18.537], [9.753, 7.866, 16.639], [4.597, 2.302, 23.837], [0.522, 9.531, 16.751], [9.902, 7.581, 19.78], [1.096, 0.933, 22.359], [9.742, 2.505, 19.676], [1.105, 4.745, 16.283], [1.095, 7.544, 23.82], [8.284, 0.249, 17.278], [1.096, 4.742, 23.877], [1.152, 4.955, 18.419], [8.882, 1.548, 16.0], [4.832, 3.574, 19.388], [6.346, 5.065, 22.056], [8.098, 7.55, 23.815], [6.341, 2.345, 21.877], [2.847, 5.062, 22.063], [2.844, 7.703, 19.654], [8.096, 6.183, 22.342], [4.608, 1.144, 20.173], [4.597, 4.746, 23.878], [8.159, 6.536, 20.208], [2.845, 8.841, 23.452], [1.101, 1.162, 20.227], [4.475, 10.298, 18.067], [1.091, 2.299, 23.834], [6.126, 5.932, 18.237], [1.503, 1.865, 15.781], [8.024, 6.734, 16.451], [6.347, 7.595, 21.863], [6.193, 3.959, 16.923], [1.01, 3.63, 19.928], [6.246, 10.009, 14.431], [0.377, 3.507, 13.811], [1.094, 6.355, 20.166], [4.599, 7.549, 23.815], [9.066, 8.856, 18.416], [6.374, 2.246, 19.713], [2.845, 10.317, 22.068], [8.454, 4.149, 15.685], [2.699, 3.961, 12.43], [4.596, 6.181, 22.342], [10.374, 3.008, 15.739], [6.485, 3.44, 14.916], [9.867, 0.972, 18.346], [3.483, 7.588, 15.52], [1.86, 9.511, 14.18], [7.894, 3.584, 19.219], [3.122, 9.18, 11.261], [3.601, 10.387, 16.099], [6.43, 0.896, 18.071], [6.171, 1.449, 12.523], [6.262, 7.523, 19.554], [0.968, 7.307, 15.663], [6.518, 8.159, 15.462], [3.98, 5.053, 16.181], [2.782, 3.735, 18.138], [4.321, 2.509, 15.072], [5.893, 8.915, 17.22], [4.359, 4.858, 17.941], [2.722, 8.964, 17.941], [2.276, 8.925, 15.89], [2.13, 10.183, 12.545], [8.307, 9.195, 15.852], [3.077, 1.324, 14.908], [2.422, 5.801, 15.064], [2.927, 6.199, 18.308]]}, "structure_after_r2SCAN": {"cell_angstrom": [10.5, 10.5, 29.0], "elements": "O O Si O Si O Si O O O O Si O Si O O Si O O O O O O Si O O O O Si O O O Si Si Si O O Si O O Si O Si O O Si Si O O Si O Si Si O Si Si O O O O O O O O O O O Si O O Si Si Hf O O Hf O Hf Hf O O O O O O Hf O Hf O O O O O Hf Hf O Hf Hf O O Hf Hf O O Hf Hf Hf O O Hf O Hf O O O O O O Hf Hf O O O Hf O Hf O O O O O O O O O O O O Hf O O O Hf Hf Po O O O O O O O O Po O Po O O O O Ti O Ti Ti O Ti Po O", "tags": "111000110001001010101111110011110111101001001100010100001011100110110101222222112212222211212222122111211211212111222212121211211121111121121121111111111111111111111111", "positions_angstrom": [[7.648, 2.662, 10.228], [10.232, 3.975, 17.514], [0.514, 6.423, 10.862], [10.055, 2.446, 8.91], [4.059, 4.326, 5.96], [10.076, 6.903, 7.751], [3.23, 5.407, 11.52], [8.864, 1.415, 12.279], [9.13, 8.247, 5.873], [6.52, 6.773, 7.714], [8.006, 0.011, 5.805], [4.676, 9.35, 10.575], [5.602, 4.932, 5.894], [1.937, 6.441, 5.652], [1.124, 7.384, 9.702], [5.473, 0.71, 6.542], [6.291, 5.306, 12.136], [7.048, 4.171, 7.946], [7.253, 6.68, 12.11], [9.766, 10.467, 7.658], [9.033, 0.224, 10.026], [5.361, 8.228, 9.619], [4.514, 0.329, 9.873], [4.086, 1.677, 9.134], [5.413, 2.565, 8.898], [9.836, 7.143, 11.673], [3.003, 5.303, 5.114], [2.064, 6.485, 7.277], [9.378, 10.508, 11.58], [4.646, 5.926, 12.077], [1.32, 4.126, 8.601], [4.915, 6.67, 19.82], [3.913, 1.186, 6.386], [8.33, 7.688, 11.413], [6.57, 3.586, 9.396], [5.762, 9.531, 11.778], [1.824, 6.234, 11.843], [9.46, 9.825, 6.168], [6.174, 4.719, 10.517], [7.665, 1.368, 7.999], [1.809, 9.397, 5.909], [7.996, 7.75, 9.815], [6.841, 5.403, 6.891], [6.835, 9.361, 7.918], [8.471, 9.203, 12.046], [0.286, 3.616, 9.728], [6.793, 7.977, 8.773], [0.389, 10.054, 5.384], [3.007, 0.001, 5.676], [5.648, 0.184, 12.908], [3.948, 2.685, 5.667], [2.89, 4.197, 8.869], [1.074, 7.456, 8.112], [0.328, 6.162, 5.347], [9.141, 1.09, 8.674], [9.542, 6.713, 6.225], [4.827, 9.183, 19.296], [3.537, 4.511, 7.44], [2.062, 1.662, 12.968], [0.793, 2.88, 11.069], [10.27, 5.064, 10.306], [3.166, 1.264, 7.832], [1.465, 8.93, 7.472], [3.294, 5.356, 9.908], [6.029, 5.158, 13.858], [2.218, 7.992, 5.147], [0.455, 10.253, 11.809], [7.623, 2.374, 11.827], [8.254, 5.712, 6.111], [3.156, 2.83, 9.767], [6.946, 0.243, 7.048], [1.506, 3.103, 12.493], [10.165, 9.034, 23.041], [3.161, 2.537, 21.472], [8.41, 4.941, 23.467], [8.413, 1.127, 21.952], [10.159, 2.539, 21.469], [4.912, 1.127, 21.955], [8.237, 5.096, 17.194], [8.41, 1.428, 19.874], [3.161, 7.785, 21.456], [1.413, 10.179, 23.473], [1.342, 9.104, 19.456], [8.416, 10.183, 23.473], [10.163, 5.258, 21.653], [6.663, 9.036, 23.045], [6.661, 10.512, 21.663], [1.414, 6.373, 21.935], [4.08, 0.475, 13.115], [10.441, 6.676, 17.695], [4.909, 10.183, 23.478], [3.143, 1.255, 17.973], [10.168, 7.785, 21.453], [3.163, 3.79, 23.054], [6.662, 3.794, 23.049], [8.41, 2.497, 23.424], [3.216, 2.707, 19.365], [10.161, 3.792, 23.051], [10.164, 10.512, 21.657], [7.491, 3.851, 12.509], [1.45, 10.632, 18.152], [10.077, 8.059, 16.237], [4.914, 2.495, 23.429], [0.819, 9.693, 16.428], [10.215, 7.81, 19.382], [1.413, 1.126, 21.951], [10.046, 2.718, 19.307], [1.466, 4.903, 15.96], [1.412, 7.737, 23.411], [8.573, 0.42, 16.961], [1.413, 4.935, 23.469], [1.465, 5.174, 18.053], [9.083, 1.738, 15.673], [5.119, 3.824, 19.175], [6.663, 5.259, 21.647], [8.415, 7.743, 23.406], [6.658, 2.538, 21.468], [3.164, 5.256, 21.655], [3.142, 7.922, 19.29], [8.413, 6.376, 21.933], [4.947, 1.327, 19.738], [4.914, 4.94, 23.469], [8.466, 6.763, 19.786], [3.162, 9.034, 23.043], [1.409, 1.365, 19.84], [4.801, 10.54, 17.794], [1.408, 2.492, 23.426], [6.457, 6.191, 17.859], [1.696, 2.024, 15.602], [8.339, 6.94, 16.11], [6.665, 7.788, 21.454], [6.463, 4.027, 16.795], [1.319, 3.826, 19.548], [6.371, 10.215, 14.28], [0.506, 3.692, 13.605], [1.403, 6.567, 19.785], [4.916, 7.742, 23.406], [9.324, 9.069, 18.046], [6.697, 2.496, 19.304], [3.162, 10.51, 21.66], [8.636, 4.323, 15.413], [2.862, 4.025, 12.323], [4.913, 6.374, 21.934], [10.574, 3.187, 15.496], [6.646, 3.471, 14.781], [10.196, 1.216, 17.945], [3.883, 7.795, 15.155], [2.036, 9.668, 14.002], [8.219, 3.827, 18.949], [3.202, 9.14, 11.243], [3.881, 10.581, 15.793], [6.725, 1.108, 17.679], [6.301, 1.582, 12.365], [6.582, 7.766, 19.174], [1.367, 7.449, 15.385], [6.783, 8.375, 15.18], [4.375, 5.292, 15.952], [3.132, 3.993, 17.828], [4.516, 2.697, 14.863], [6.186, 9.072, 16.959], [4.698, 5.125, 17.728], [3.048, 9.19, 17.61], [2.639, 9.049, 15.642], [2.227, 10.291, 12.376], [8.577, 9.401, 15.5], [3.254, 1.499, 14.69], [2.831, 5.963, 14.813], [3.2, 6.464, 17.918]]}, "run_times": ["melt and quench of 2 cells with the learned potential PET-MAD, 64 runs (168 atoms): 2,137 to 4,847 s each on 4 vCPUs (AMD EPYC, Intel Xeon).", "r²SCAN relaxation, 127 runs (168 atoms): 443 to 2,405 s each on 16 vCPUs (AMD EPYC, Intel Xeon).", "HSE06 single point, 4 runs (168 atoms): 873 to 1,854 s each on 16 vCPUs (AMD EPYC, Intel Xeon)."]}